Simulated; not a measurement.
{"formula": "C14H18Cl2N6O6", "space_group": "P-1", "property": "band gap", "method": {"name": "HSE06, without phonons or spin–orbit coupling, but for the values that name the coupling", "program": "dft", "known_error": "In our tests on crystals of molecules or rare-gas atoms, HSE06's gap was 2 to 4.6 eV narrower than our G₀W₀'s and 3.8 narrower than one measured band gap, though 0.3 above one edge of absorption."}, "notes": ["HSE06's band edges were sought on its k-mesh, at points where the ground state's bands lie at or near their edges, and where its own levels pointed to a narrower gap. So a place that symmetry doesn't fix is usually taken from those bands, and is only rough.", "Coordinates of k are in the reciprocal axes of the conventional cell."], "values": {"band_gap_eV": 4.38, "gap_type": "indirect, but nearly direct", "valence_top_at": "zone-boundary point k = (0.5, 0.5, 0)", "conduction_bottom_at": "near k = (0.5, 0.31, 0.38)", "least_direct_gap_eV": 4.41, "least_direct_gap_at": "near k = (−0.49, 0.33, 0.04)", "band_gap_with_spin_orbit_eV": 4.38}, "structure": {"cell": {"a": 4.949, "b": 8.434, "c": 10.684, "alpha": 81.01, "beta": 88.53, "gamma": 87.71}, "sites": [["C", "2i", 0.0005, 0.3084, 0.1585], ["C", "2i", 0.0856, 0.0122, 0.5553], ["C", "2i", 0.1025, 0.4579, 0.3085], ["C", "2i", 0.2143, 0.5913, 0.8829], ["C", "2i", 0.2511, 0.4585, 0.8186], ["C", "2i", 0.2972, 0.8804, 0.5872], ["C", "2i", 0.4853, 0.2136, 0.7974], ["H", "2i", 0.0397, 0.9823, 0.3594], ["H", "2i", 0.185, 0.1273, 0.5378], ["H", "2i", 0.2145, 0.5751, 0.449], ["H", "2i", 0.3406, 0.6108, 0.9595], ["H", "2i", 0.31, 0.1396, 0.8198], ["H", "2i", 0.3336, 0.8484, 0.1618], ["H", "2i", 0.4072, 0.3978, 0.4332], ["H", "2i", 0.4035, 0.1881, 0.3], ["H", "2i", 0.4906, 0.7553, 0.3049], ["O", "2i", 0.3158, 0.7602, 0.5357], ["O", "2i", 0.4553, 0.3562, 0.8558], ["O", "2i", 0.4615, 0.9067, 0.6761], ["N", "2i", 0.0961, 0.4318, 0.726], ["N", "2i", 0.1607, 0.3261, 0.2528], ["N", "2i", 0.2535, 0.4781, 0.4058], ["Cl", "2i", 0.075, 0.1424, 0.0843]], "relaxed_in": "r²SCAN+rVV10", "starting_structure": "a measured one from the Crystallography Open Database"}, "ground_state": {"method": "r²SCAN+rVV10", "program": "dft", "energy_above_hull_meV_per_atom": 219, "band_gap_eV": 3.56, "magnetic_order": "none"}, "notes_on_the_results": {"notes": ["At their nearest, the two edges' k-points lie 0.28 Å⁻¹ apart.", "Spin–orbit coupling doesn't change the gap in r²SCAN on this structure, and so is taken not to change HSE06's."]}, "run_times": {"this_property": ["HSE06 single point with band energies (46 atoms, 12 k-points, bands at 6 k-points): 23 s on 16 vCPUs (AMD EPYC).", "r²SCAN single point, 2 runs (46 atoms): 5 s (24 k-points) and 18 s (96 k-points) on 16 vCPUs.", "r²SCAN single point with band energies, 3 runs (46 atoms, 24 k-points): from 9 s (bands at 30 k-points) to 21 s (bands at 126 k-points) on 16 vCPUs, summing to 40 s.", "r²SCAN+SOC single point with band energies (46 atoms, 24 k-points, with a search for the band edges over many further k-points): 26 s on 16 vCPUs (AMD EPYC).", "Together these used 30 vCPU-minutes.", "Of these, the runs added for a study of the band edges with spin–orbit coupling (methods run: r²SCAN, r²SCAN+SOC) used 24 vCPU-minutes.", "A calculation may also rest on runs that weren't added for it."]}}